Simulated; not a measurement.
{"formula": "K2SiF6", "space_group": "Fm-3m", "property": "infrared spectrum", "method": {"name": "r²SCAN, from the harmonic vibrations at Γ and the Born charges", "program": "dft", "known_error": "In our tests of r²SCAN on 200 measured infrared and Raman lines of 41 crystals, half of the frequencies were within 1.6% and nine in ten within 7%, soft ones worst, but no intensity was compared with a measurement."}, "notes": ["By symmetry, the optical modes are A1g + Eg + 2T2g, seen in Raman spectra alone; 3T1u, seen in infrared spectra alone; and T1g + T2u, seen in neither.", "Only a few kinds of bond are examined in naming a mode's motion, so it may also stretch others.", "The lines are at their harmonic, transverse frequencies. Stability away from Γ wasn't calculated. Intensities are areas, averaged over directions and for a mole of the formula as it's written. A relative one has the largest as 100, and is null where symmetry forbids the line. Only the main shares of the kinetic energy are given.", "The remaining notes are on the crystal's structure and ground state.", "The gap of a halide in r²SCAN is typically 25 to 35% too narrow, by our tests."], "structure": {"cell": {"a": 8.041}, "sites": [["K", "8c", 0.25, 0.25, 0.25], ["Si", "4a", 0, 0, 0], ["F", "24e", 0.2109, 0, 0]], "relaxed_in": "r²SCAN", "starting_structure": "a measured one from the Crystallography Open Database"}, "values": {"infrared_active_lines": 3, "strongest_line_cm-1": 732, "its_intensity_km_per_mol": 1516, "total_intensity_km_per_mol": 2099, "highest_polar_longitudinal_frequency_cm-1": 807, "lines": [{"frequency_cm-1": 68, "symmetry": "T1g", "relative_intensity": null, "raman_active": false, "kinetic_energy": "F 100%", "motion": "turns SiF₆ groups"}, {"frequency_cm-1": 126, "symmetry": "T2g", "relative_intensity": null, "raman_active": true, "kinetic_energy": "K 100%"}, {"frequency_cm-1": 131, "symmetry": "T1u", "relative_intensity": 23, "raman_active": false, "kinetic_energy": "K 64%, F 29%"}, {"frequency_cm-1": 265, "symmetry": "T2u", "relative_intensity": null, "raman_active": false, "kinetic_energy": "F 100%", "motion": "bends SiF₆ groups"}, {"frequency_cm-1": 402, "symmetry": "T2g", "relative_intensity": null, "raman_active": true, "kinetic_energy": "F 100%", "motion": "bends SiF₆ groups"}, {"frequency_cm-1": 473, "symmetry": "T1u", "relative_intensity": 16, "raman_active": false, "kinetic_energy": "F 81%, Si 19%", "motion": "bends SiF₆ groups"}, {"frequency_cm-1": 481, "symmetry": "Eg", "relative_intensity": null, "raman_active": true, "kinetic_energy": "F 100%", "motion": "stretches Si–F antisymmetrically"}, {"frequency_cm-1": 648, "symmetry": "A1g", "relative_intensity": null, "raman_active": true, "kinetic_energy": "F 100%", "motion": "stretches Si–F symmetrically"}, {"frequency_cm-1": 732, "symmetry": "T1u", "relative_intensity": 100, "raman_active": false, "kinetic_energy": "Si 62%, F 38%", "motion": "stretches Si–F antisymmetrically"}]}, "measured": ["The measured highest infrared-active phonon that isn't an LO mode is 722 cm⁻¹, at room temperature, by infrared spectroscopy (Parker et al., Inorganic Chemistry, 2022).", "A measured frequency includes anharmonicity, which a harmonic one leaves out, and a mode that the measurement doesn't see can lie higher."], "ground_state": {"method": "r²SCAN", "program": "dft", "energy_above_hull_meV_per_atom": 0, "magnetic_order": "none"}, "notes_on_the_results": {"notes": ["The Born charges, as means over directions and each element's atoms, are 1.17 for K, 3.21 for Si and −0.93 for F. A flat surface's strongest phonon polariton, at which the permittivity is −1, lies at 780 cm⁻¹."]}, "run_times": {"this_property": ["r²SCAN DFPT Γ-point phonons, permittivity and Born charges with their ground state (9 atoms, 4×4×4 k-mesh, further k-points of its own for the field's response): 29 s on 4 vCPUs (Intel Xeon)."]}}